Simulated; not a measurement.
{"formula": "Ni2CoTe3", "space_group": "P2_1/m", "property": "Bader charges", "method": {"name": "r²SCAN+rVV10, with Bader's analysis of the density", "program": "our DFT code", "known_error": "In our tests on over 100 crystals, our DFT code's and VASP's mean charges of an element differed by 0.01 e in the median, and by about 0.3 e at most, in perchlorates, where our DFT code's match a calculation with all the electrons."}, "notes": ["Sites are numbered by element in the order of the structure's list, and are given only where an element's atoms differ by 0.05 e or more.", "A Bader charge is not an oxidation state: in a salt it's usually smaller, and in an alloy it also counts how the atoms share the space.", "Our own script averages the atoms' charges, and gives any maximum of the density on a bond between two like atoms of a non-metal or metalloid to those atoms.", "Electrons between the atoms, as in an electride, count as an atom's unless the density has a maximum there.", "The values leave out spin–orbit coupling.", "The remaining notes are on the crystal's structure and ground state.", "r²SCAN+rVV10 can give a metal moments that are too large, or that the real one lacks, and can choose the wrong order."], "values": {"mean_charges_e": {"Ni": 0.0, "Co": 0.32, "Te": -0.11}, "charges_of_unlike_sites_e": {"Ni1": -0.05, "Ni2": 0.05, "Te1": -0.1, "Te2": -0.09, "Te3": -0.14}, "mean_basin_volumes_Å3": {"Ni": 12.4, "Co": 12.0, "Te": 29.3}}, "structure": {"cell": {"a": 7.295, "b": 3.675, "c": 9.727, "beta": 106.89}, "sites": [["Ni", "2e", 0.0458, 0.25, 0.43], ["Ni", "2e", 0.5952, 0.25, 0.089], ["Co", "2e", 0.2125, 0.25, 0.7081], ["Te", "2e", 0.5746, 0.25, 0.8269], ["Te", "2e", 0.722, 0.25, 0.4854], ["Te", "2e", 0.9491, 0.25, 0.1686]], "relaxed_in": "r²SCAN+rVV10", "starting_structure": "a calculated one from the Alexandria database"}, "ground_state": {"method": "r²SCAN+rVV10", "program": "our DFT code", "energy_above_hull_meV_per_atom": 88, "magnetic_order": "ferromagnetic"}, "run_times": {"this_property": ["Our DFT code, r²SCAN+rVV10 single point with Bader charges (12 atoms, 336 k-points, spin-polarised): 1.9 min on 16 vCPUs (Intel Xeon)."]}}